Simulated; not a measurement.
{"formula": "ZrIr3", "space_group": "P6_3/mmc", "property": "orbital make-up of the electronic states", "method": {"name": "r²SCAN, with Löwdin's projections of the states", "program": "our DFT code", "known_error": "In our tests on 61 crystals, our DFT code and VASP agreed within 0.05 eV on a centre and 1 point on a share nine times in ten, but another choice of orbitals often changes a share by 10 to 60% of itself, and typically moves a centre by 0.1 eV, or by 0.3 for an early metal's d and 0.7 for a metal's p."}, "notes": ["Our DFT code projects the states on free atoms' orbitals, made orthogonal by Löwdin's method, and our own script averages over energy, so counts and shares are approximate.", "A shell's centre is the mean energy of the middle 80% of its filled states, over all its element's atoms, and its marks are the means around their 10% and 90% points. Its count includes its share of the bonds, so a formally empty shell has one too.", "Energies are from the Fermi level, and states are counted down to −12 eV, or −17 for Zr 4d. A shell may have gaps between its marks, so its centre is a mean and needn't be a level. Weight in a distant band can pull a mark far out, and the centre too.", "Densities of states are of both spins, and are converged to about 5%, except beside narrow peaks and in dips. Those at the Fermi level are averaged over about 0.1 eV, so beside a steep edge they take in its tail.", "The rest of the states lies in shells that aren't named, such as most elements' outer s, or in no orbital, as between the atoms. Most metals' empty p shells aren't projected on, so their neighbours' counts and shares take in part of that weight.", "These states are calculated without spin–orbit coupling, which would split Ir 5d."], "values": {"filled_shells": {"Zr 4d": {"electrons_per_atom": 3.0, "centre_eV": -3.01, "lower_mark_eV": -5.9, "upper_mark_eV": -0.6}, "Ir 5d": {"electrons_per_atom": 7.9, "centre_eV": -3.05, "lower_mark_eV": -5.5, "upper_mark_eV": -0.8}}, "states_at_the_fermi_level_per_eV_per_atom": 0.63, "mean_states_per_eV_per_atom_in_ranges_from_the_fermi_level": {"−1.5 to 0 eV": 1.1, "−0.3 to 0 eV": 0.65, "0 to 0.3 eV": 0.59, "0 to 1.5 eV": 0.49}, "shares_at_the_fermi_level_percent": {"Ir 5d": 56, "Zr 4d": 26, "the rest": 18}, "states_at_the_fermi_level_per_eV_per_atom_of_its_element": {"Zr 4d": 0.65, "Ir 5d": 0.46}}, "structure": {"cell": {"a": 5.635, "c": 4.535}, "sites": [["Zr", "2c", "1/3", "2/3", 0.25], ["Ir", "6h", 0.8385, 0.677, 0.25]], "relaxed_in": "r²SCAN", "starting_structure": "a calculated one from the Alexandria database"}, "ground_state": {"method": "r²SCAN", "program": "our DFT code", "energy_above_hull_meV_per_atom": 58, "magnetic_order": "none"}, "notes_on_the_results": {"notes": ["Within 1.5 eV of the Fermi level the density of states, per eV and atom and averaged over about 0.1 eV, is highest (1.36) at −0.55 eV. Within 1.5 eV of the Fermi level it is lowest (0.30) at the upper end of that range.", "The remaining notes are on the crystal's structure and ground state.", "The crystal lies 58 meV per atom above another structure of this formula, a measured one (COD 1523584) in space group Pm-3m."]}, "run_times": {"this_property": ["Our DFT code, r²SCAN single point with density of states (8 atoms, 392 k-points, 2,940-point k-mesh for the density of states): 52 s on 4 vCPUs (Intel Xeon)."]}}